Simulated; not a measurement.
{"formula": "C6H4Cl2CuN2", "space_group": "P2_1/c", "property": "relaxed structure and formation energy", "method": {"name": "r²SCAN+rVV10", "program": "dft", "known_error": "On molecular and organic crystals with hydrogen in our tests, none with a Hubbard U, it put 14 formation energies 0.1 eV per atom below their measured enthalpies, and made volumes 5% too small, on average. Its competing phases and elements may have used any of our builds. Put on one zero, their energies agreed within 0.13 meV per atom in nine of ten, but about one magnetic run in fifty ended in another state."}, "notes": ["The hull is built from a list of measured and predicted phases of these elements, in the same method. Most of those were relaxed by a learned potential and then loosely by DFT, which in a few left the potential's cell as it was.", "In our tests the cohesive energies of 22 transition metals missed by 0.4 eV per atom on average, and a compound carries its elements' errors in proportion.", "The formation energy leaves out zero-point energy, which matters with so much hydrogen.", "An organic compound can lie far above the hull and still keep, since its bonds change only over high barriers.", "The groups are judged by their atoms' distances, and leave out bonds to metals.", "A label such as C1 counts that element's sites, in the structure's order.", "The formation energy is relative to fcc Cu, graphite, N₂ molecules, H₂ molecules and Cl₂ molecules.", "Another structure of this formula may hold other molecules, as an isomer does, and then isn't a form of the same compound.", "r²SCAN binds monovalent Cu in halides too weakly against divalent Cu and the metal, by 0.3 to 0.5 eV for each Cu atom in our tests against measurement. So it makes the real CuCl, CuBr and CuI unstable, and halides with less Cu too stable.", "Its gap is called direct or indirect in the zone of the magnetic cell, which is twice as large as the crystal's primitive cell and folds its bands.", "Without a U, the gap in r²SCAN+rVV10 of a compound with moments on an open d shell can be several times too narrow.", "r²SCAN+rVV10 can choose the wrong magnetic order, or give one to a crystal that really has none."], "values": {"formation_energy_eV_per_atom": -0.087, "energy_above_hull_meV_per_atom": 283, "cohesive_energy_eV_per_atom": 4.88, "band_gap_eV": 1.23, "gap_is_direct": true, "least_direct_gap_eV": 1.23, "density_g_per_cm3": 2.02, "volume_Å3_per_atom": 13.08, "magnetic_order": "antiferromagnetic", "kind_of_order_is_decided_in_this_method": true, "net_moment_μB_per_formula_unit": 0.0, "covalent_groups_of_non_metals_per_formula_unit": {"C6H4N2": 1}, "dimensions_of_bonding": 1, "is_polar": false, "nearest_neighbours_Å": {"C–H": 1.08, "C–N": 1.16, "C–C": 1.38, "Cu–N": 1.99, "Cu–Cl": 2.26}, "neighbours": {"Cu": "1 N at 1.99 Å and 5 Cl (3 at 2.26 to 2.32, 1 at 2.61 and 1 at 3.10 Å) [CuNCl₅ octahedron, uneven bonds, angles 83 to 99°]", "C1": "1 N at 1.16 Å and 1 C at 1.42 Å (N–C–C 178°)", "C2": "3 C (2 at 1.40 and 1 at 1.42 Å)", "C3 and C6": "1 H at 1.08 Å, 1 N at 1.33 to 1.34 Å and 1 C at 1.38 to 1.40 Å (N–C–C 121 to 122°)", "C4 and C5": "1 H at 1.08 Å and 2 C at 1.38 to 1.40 Å (C–C–C 118 to 119°)", "N1": "1 C at 1.16 Å", "N2": "2 C at 1.33 and 1.34 Å (120° apart) and 1 Cu at 1.99 Å", "H1, H2, H3 and H4": "1 C at 1.08 Å", "Cl1": "3 Cu (1 at 2.31, 1 at 2.32 and 1 at 3.10 Å, the nearest two 95° apart)", "Cl2": "2 Cu at 2.26 and 2.61 Å (99° apart)"}, "shortest_distances_of_other_pairs_Å": {"Cu–C": 2.9, "Cu–Cu": 3.41}, "lowest_mixture_of_other_formulas": [{"formula": "NH4Cl", "space_group": "P-43m", "share_of_atoms": 0.4, "formation_energy_eV_per_atom": -0.706, "structure_is_from": "the Materials Project"}, {"formula": "C", "share_of_atoms": 0.4}, {"formula": "Cu3Cl4", "space_group": "I-42m", "share_of_atoms": 0.117, "formation_energy_eV_per_atom": -0.725, "structure_is_from": "OQMD"}, {"formula": "N2", "space_group": "P4_2/mnm", "share_of_atoms": 0.067, "formation_energy_eV_per_atom": -0.047, "structure_is_from": "the Materials Project"}, {"formula": "Cu", "share_of_atoms": 0.017}], "energy_above_that_mixture_meV_per_atom": 283}, "measured": ["Measured at 298 K: a = 3.775 Å, b = 13.931 Å, c = 15.685 Å and β = 96.11° (Heine et al., CrystEngComm, 2019; COD 7232983). The relaxed volume is 4.3% smaller. In the measured cell, the relaxed fractional coordinates put every atom but H within 0.21 Å of its measured place, and every H within 0.29 Å. A measured place of H is often rough, above all where it was found with X-rays, which hardly see H and put it too near the atom that it is bonded to.", "Measured: volume 13.65 Å³/atom (298 K, diffraction).", "Measured: volume 13.67 Å³/atom (298 K, diffraction)."], "structure": {"cell": {"a": 3.703, "b": 13.764, "c": 15.523, "beta": 97.34}, "sites": [["Cu", "4e", 0.1583, 0.1161, 0.4959], ["C", "4e", 0.0341, 0.5233, 0.626], ["C", "4e", 0.0514, 0.1211, 0.8546], ["C", "4e", 0.0654, 0.192, 0.9195], ["C", "4e", 0.1139, 0.1475, 0.7708], ["C", "4e", 0.1835, 0.2559, 0.2545], ["C", "4e", 0.1834, 0.1892, 0.3211], ["N", "4e", 0.1111, 0.0561, 0.112], ["N", "4e", 0.1272, 0.2151, 0.4018], ["H", "4e", 0.0266, 0.1739, 0.9856], ["H", "4e", 0.1045, 0.0938, 0.7195], ["H", "4e", 0.2324, 0.2317, 0.1907], ["H", "4e", 0.2288, 0.1127, 0.3108], ["Cl", "4e", 0.2348, 0.5139, 0.0906], ["Cl", "4e", 0.3653, 0.6952, 0.93]], "relaxed_in": "r²SCAN+rVV10", "before_relaxation": {"source": "a measured one from the Crystallography Open Database", "space_group": "P2_1/c", "cell": {"a": 3.775, "b": 13.931, "c": 15.685, "beta": 96.11}, "sites": [["Cu", "4e", 0.1654, 0.1132, 0.4956], ["C", "4e", 0.0314, 0.5351, 0.6303], ["C", "4e", 0.0513, 0.1333, 0.8515], ["C", "4e", 0.0671, 0.2017, 0.9151], ["C", "4e", 0.1176, 0.1605, 0.7702], ["C", "4e", 0.1978, 0.2454, 0.2534], ["C", "4e", 0.2119, 0.1775, 0.3194], ["N", "4e", 0.0938, 0.0431, 0.1162], ["N", "4e", 0.1456, 0.2076, 0.3974], ["H", "4e", 0.0196, 0.1839, 0.9737], ["H", "4e", 0.1099, 0.1136, 0.7233], ["H", "4e", 0.2414, 0.2286, 0.1935], ["H", "4e", 0.2681, 0.1075, 0.31], ["Cl", "4e", 0.2233, 0.5103, 0.0912], ["Cl", "4e", 0.3705, 0.6902, 0.9346]]}}, "notes_on_the_results": {"notes": ["DFT reaches this structure both by itself and after a learned potential has taken the relaxation's first steps. No distortion of lower symmetry was looked for, except any that an order of spins or orbitals brings, so the crystal may be unstable against one.", "Through its 1 N and 5 Cl, Cu shares edges with 4 Cu. That count leaves out C.", "The strongest bonds, judged by their lengths, form chains, and the shortest contact between those is N–H at 2.53 Å. Between atoms other than H it is C–Cl at 3.36 Å.", "Another structure of this formula, in space group P-1, lies 1 meV per atom below the crystal, which counts as a tie, and has nearly the same volume.", "The relaxed crystal is itself among the listed phases, and the Materials Project or the COD lists a sample in its space group."]}, "run_times": {"relaxation_and_ground_state": ["The learned potential PET-MAD, first guess at the structure, which DFT may not use (60 atoms): 24 s on 4 vCPUs (AMD EPYC).", "r²SCAN+rVV10 single point, 18 runs: from 10 s (60 atoms, 16 k-points, light settings) to 58 s (60 atoms, 64 k-points, spin-polarised) on 16 vCPUs (AMD EPYC), summing to 7.9 min.", "r²SCAN+rVV10 relaxation, 8 runs (spin-polarised): from 25 s (60 atoms, 12 k-points, 2 steps) to 4.3 min (60 atoms, 72 k-points, 5 steps) on 16 vCPUs (AMD EPYC), summing to 10 min.", "r²SCAN+rVV10 single point with band energies, 2 runs (120 atoms, 36 k-points, spin-polarised): 2.7 min (bands at 37 k-points) and 3.5 min (bands at 73 k-points) on 16 vCPUs (AMD EPYC).", "Together these used 6.6 vCPU-hours."]}}